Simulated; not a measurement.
{"material": "amorphous Si₂₇Se₇₃", "family": "selector and phase-change alloys", "design": {"base": "Se", "second": "Si", "second_percent": 27, "third": null, "third_percent": 0, "fourth": null, "fourth_percent": 0}, "nominal_atomic_percent": {"Se": 73.0, "Si": 27.0}, "method": "One cell of this glass, which learned potentials quenched from the melt and DFT then relaxed. One cell's values scatter about the glass's. The melts were cooled under a load, which was chosen to bring six trial glasses near their measured densities. So fast a quench leaves more disorder than a real glass has, and the composition may really crystallise or unmix. VASP then calculated the cells in r²SCAN+rVV10 at one k-point, without spin. A cell counts as relaxed if no force is over 0.15 eV/Å. A learned potential proposes how the ions follow a strain or a field, and directions in which it slides are pinned. That can leave one cell's modulus a fifth too high. The moduli are Voigt's averages, an upper bound. Neighbours are counted within 0.4 Å of the sum of their covalent radii but not across four-membered rings, and their means are over the atoms. The mean bond length averages each kind of bond's median. The formation energy is from the elements' crystals and molecules, whose runs had their own cutoff and k-meshes, with no correction. The electrons' responses are plain r²SCAN's. The spectrum is of independent electrons on a finer mesh, with the empty bands raised by HSE06's shift. Tauc's line is fitted where α is 100,000 to 400,000 per cm. The index is at 1550 nm, from that spectrum alone. The index leaves out the defects' absorption, below the Tauc gap or under 0.25 eV in r²SCAN. A nearly gapless cell's index can be a fifth from the others'.", "check_against_measurements": {"summary": "Against measurements on chalcogenide films and glasses, this method's mean error, and its root-mean-square error in a change, were: density 3% low and 4% (32 cases, and 1 with no value); Young's modulus 14% low and 20% (32 cases); index 7% high and 11% (18 cases); dielectric constant κ 4% high and 24% (8 cases, and 2 with no value); Tauc gap 22% low and 29% (27 cases). Over amorphous materials of all sorts, they were 1% high and 2% for 50 bond lengths, and 1% high and 13% for 53 coordination numbers. Between like materials the Tauc gap did no better than predicting no change. There were too few cases to judge dielectric constant κ. No formation energy or thermal conductivity was compared.", "properties": {"density": {"bar": "met", "least_change_taken_as_resolved": "10%"}, "Young's modulus": {"bar": "missed, with an error in a change of 20%, against a bar of 13% and 44% for predicting no change", "least_change_taken_as_resolved": "22%"}, "refractive index": {"bar": "missed, with an error in a change of 11%, against a bar of 3.5% and 22% for predicting no change", "least_change_taken_as_resolved": "13%"}, "mean bond length": {"bar": "missed, with an error in a change of 2.7% among films, against a bar of 2% and 22% for predicting no change", "least_change_taken_as_resolved": "4%"}, "mean coordination number": {"bar": "missed, with an error in a change of 13% (15% among films), against a bar of 10% and 69% for predicting no change", "least_change_taken_as_resolved": "17%"}}, "failed": {"Tauc gap, between like materials": "an error in a change of 29%, against a bar of 9% and 24% for predicting no change"}}, "atoms_in_the_cell": {"Se": 73, "Si": 27}, "density_g_per_cm3": 3.337, "youngs_modulus_gpa": 9.16, "mean_coordination": 2.54, "mean_bond_length_angstrom": 2.299, "formation_energy_ev_per_atom": -0.324, "bulk_modulus_gpa": 8.7, "shear_modulus_gpa": 3.458, "failures": [], "structure_from_the_learned_potential": {"cubic_cell_side_angstrom": 14.674, "positions_angstrom": {"Se": [[7.509, 11.946, 6.569], [2.987, 5.23, 6.559], [1.191, 7.464, 12.103], [13.256, 9.364, 8.073], [6.297, 3.591, 5.866], [9.97, 3.148, 0.406], [10.843, 12.023, 7.822], [9.742, 10.238, 4.498], [6.316, 8.838, 5.334], [1.633, 4.41, 10.05], [1.462, 14.383, 5.712], [12.836, 14.221, 13.227], [10.878, 5.753, 12.324], [12.274, 14.519, 5.581], [5.102, 13.889, 10.708], [8.817, 4.725, 9.307], [1.343, 0.943, 0.037], [13.401, 3.551, 13.969], [3.954, 1.78, 7.919], [1.39, 10.701, 6.487], [10.288, 7.015, 0.873], [9.934, 2.016, 11.618], [5.736, 11.397, 13.451], [2.721, 11.311, 10.868], [4.311, 12.616, 7.617], [12.152, 10.867, 11.539], [1.419, 14.434, 9.515], [3.987, 7.329, 3.534], [6.824, 2.68, 2.3], [3.502, 2.325, 4.173], [11.285, 8.502, 9.102], [4.583, 14.35, 1.722], [12.625, 1.141, 2.065], [0.998, 3.67, 2.393], [2.071, 7.997, 8.653], [12.351, 3.564, 9.647], [14.153, 11.675, 5.406], [7.629, 5.917, 3.313], [12.958, 9.632, 2.438], [6.32, 10.354, 10.159], [6.929, 0.803, 13.662], [5.242, 4.744, 9.661], [4.162, 3.356, 14.241], [2.179, 4.465, 13.629], [1.669, 9.696, 1.307], [13.834, 7.146, 10.892], [13.036, 9.749, 4.8], [0.375, 6.958, 3.885], [9.883, 7.694, 7.401], [13.832, 10.518, 13.171], [6.37, 0.044, 5.07], [3.239, 8.353, 0.141], [9.756, 1.146, 7.971], [0.26, 2.513, 7.227], [8.842, 9.219, 12.842], [6.882, 8.744, 1.423], [7.437, 5.51, 14.13], [10.824, 11.524, 0.309], [14.216, 12.765, 1.468], [8.372, 14.254, 0.631], [4.621, 6.662, 10.916], [10.088, 5.384, 7.444], [12.612, 14.548, 9.557], [6.271, 3.317, 11.139], [3.43, 6.421, 1.455], [3.718, 11.845, 4.12], [14.157, 6.689, 0.475], [12.187, 4.645, 2.924], [14.08, 5.858, 7.273], [8.984, 12.546, 11.734], [10.104, 14.047, 4.745], [4.586, 2.118, 12.312], [6.999, 11.831, 2.796]], "Si": [[10.473, 4.094, 10.806], [9.684, 12.06, 5.876], [5.757, 2.083, 4.218], [2.401, 6.552, 10.405], [6.533, 0.72, 1.187], [4.056, 3.259, 6.171], [10.264, 11.019, 12.841], [12.123, 3.17, 1.163], [1.193, 4.528, 7.823], [13.915, 0.131, 0.473], [6.22, 7.701, 3.348], [12.914, 12.235, 14.363], [11.367, 14.235, 7.675], [3.27, 13.13, 9.581], [9.707, 5.254, 14.212], [4.904, 11.696, 11.363], [8.052, 6.799, 1.245], [14.251, 5.44, 2.398], [7.48, 10.85, 12.05], [7.502, 10.666, 4.705], [2.705, 12.496, 6.044], [1.876, 0.943, 7.604], [11.156, 1.622, 9.72], [0.049, 8.246, 2.019], [5.408, 13.291, 3.564], [0.785, 3.134, 0.203], [14.513, 7.573, 8.724]]}}, "structure_relaxed_by_dft": {"cubic_cell_side_angstrom": 14.807, "positions_angstrom": {"Se": [[7.572, 12.118, 6.481], [2.678, 5.108, 6.349], [1.128, 7.365, 12.151], [13.162, 9.291, 8.241], [6.101, 3.644, 5.717], [10.12, 3.194, 0.507], [10.903, 12.015, 7.88], [9.857, 10.374, 4.483], [6.428, 8.978, 5.267], [1.603, 4.349, 10.017], [1.391, 14.458, 5.699], [13.154, 14.31, 13.498], [11.021, 5.682, 12.487], [12.393, 14.611, 5.79], [5.257, 14.131, 10.567], [8.858, 4.487, 9.6], [1.42, 1.04, 0.262], [13.571, 3.638, 14.156], [3.843, 1.811, 7.833], [1.497, 10.809, 6.545], [10.357, 7.085, 0.872], [10.127, 1.88, 11.878], [6.025, 11.738, 13.411], [3.06, 11.412, 10.821], [4.391, 12.824, 7.492], [12.526, 10.979, 11.876], [1.489, 14.457, 9.51], [4.03, 7.44, 3.506], [6.735, 2.745, 2.167], [3.42, 2.154, 4.031], [11.291, 8.612, 9.557], [4.704, 14.421, 1.571], [12.795, 1.251, 2.157], [1.077, 3.901, 2.409], [1.884, 7.956, 8.668], [12.421, 3.457, 9.778], [14.224, 11.688, 5.727], [7.654, 5.996, 3.289], [13.044, 9.862, 2.597], [6.742, 10.647, 10.164], [7.045, 0.87, 13.682], [5.2, 4.753, 9.657], [4.188, 3.383, 14.322], [2.196, 4.486, 13.707], [1.578, 9.895, 1.351], [13.872, 7.039, 11.017], [13.144, 9.794, 4.976], [0.348, 7.139, 3.9], [9.655, 7.845, 8.079], [14.127, 10.589, 13.601], [6.438, 0.078, 4.923], [3.18, 8.583, 0.154], [9.808, 0.962, 8.216], [0.091, 2.385, 7.323], [9.071, 9.443, 13.015], [6.927, 8.792, 1.338], [7.556, 5.492, 14.263], [11.038, 11.698, 0.426], [14.38, 12.99, 1.734], [8.502, 14.484, 0.537], [4.533, 6.671, 10.865], [9.987, 5.552, 7.837], [12.718, 14.54, 9.738], [6.204, 3.38, 11.23], [3.404, 6.625, 1.392], [3.755, 12.006, 4.036], [14.24, 6.894, 0.494], [12.355, 4.776, 2.943], [14.017, 5.781, 7.367], [9.415, 12.741, 11.867], [10.234, 14.201, 4.91], [4.565, 2.119, 12.385], [7.069, 11.926, 2.703]], "Si": [[10.595, 3.962, 11.036], [9.781, 12.162, 5.913], [5.691, 2.078, 4.08], [2.296, 6.503, 10.396], [6.612, 0.751, 1.066], [3.876, 3.196, 6.01], [10.577, 11.189, 13.069], [12.29, 3.262, 1.217], [1.023, 4.434, 7.813], [14.133, 0.182, 0.643], [6.266, 7.807, 3.299], [13.182, 12.361, 14.703], [11.454, 14.236, 7.856], [3.422, 13.261, 9.512], [9.83, 5.274, 14.385], [5.228, 11.951, 11.298], [8.114, 6.85, 1.221], [14.398, 5.617, 2.388], [7.819, 11.111, 12.11], [7.61, 10.804, 4.628], [2.736, 12.622, 5.979], [1.795, 0.879, 7.593], [11.261, 1.483, 9.912], [14.765, 8.452, 2.065], [5.485, 13.403, 3.457], [0.824, 3.237, 0.258], [14.467, 7.497, 8.828]]}}, "run_times": ["melt and quench on a learned NEP in LAMMPS, and an anneal on PET-MAD-S 1.6, 6 runs (100 atoms): 816 to 868 s each on 4 vCPUs (AMD EPYC).", "r²SCAN+rVV10 relaxation in VASP, 6 runs (100 atoms): 466 to 1,747 s each on 16 vCPUs (AMD EPYC).", "r²SCAN response to a field in VASP, 4 runs (100 atoms): 1,886 to 2,504 s each on 16 vCPUs (AMD EPYC).", "r²SCAN+rVV10 force constants in VASP, 4 runs (100 atoms): 440 to 682 s each on 16 vCPUs (AMD EPYC, Intel Xeon).", "r²SCAN+rVV10 elastic constants in VASP, 6 runs (100 atoms): 993 to 2,201 s each on 16 vCPUs (AMD EPYC, Intel Xeon).", "HSE06 levels in VASP, 4 runs (100 atoms): 145 to 238 s each on 16 vCPUs (AMD EPYC, Intel Xeon).", "r²SCAN optical spectrum in VASP, 4 runs (100 atoms): 355 to 751 s each on 16 vCPUs (AMD EPYC, Intel Xeon)."]}